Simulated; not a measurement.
{"formula": "Ga2AsP", "space_group": "P-4m2", "property": "point defect", "of": {"defect": "interstitial H"}, "method": {"name": "HSE06 supercell at one k-point, with the atoms held where r²SCAN left them after a search in PBEsol, and corrected for its size", "program": "VASP 6.6.1, with our DFT code for the band gap and the permittivities, and pydefect 0.10.1 for the correction", "known_error": "Hydrogen's levels were 0.09 eV from measured ones on average in eight semiconductors."}, "notes": ["Charges from +1 to −1 were calculated, in a supercell of 48 atoms whose images lie 10.4 Å apart. There, at one mean-value k-point, away from Γ, VASP relaxed twelve defect structures with PBEsol, and then, with r²SCAN, the best at each charge that the defect held. A relaxation stops, often at its first step in the second functional, once it is predicted to gain under 4 meV more in the first or 8 meV in the second, and that gain is counted. One that runs out of steps may have up to 50 meV left. The size correction (after Kumagai and Oba) uses a static permittivity of 12.3.", "Only its likeliest places were calculated, so a lower one may have been missed. Only the nearest neighbours are listed, so longer bonds may be left out.", "The remaining notes are on the crystal's structure and ground state.", "The gap in r²SCAN is typically 20 to 30% too narrow, by our tests."], "caution": "Some of these results are doubtful; see the notes after them.", "values": {"host_band_gap_eV": 1.89, "stable_charges": [1, -1], "transition_levels": [{"charges": "+1/-1", "above_valence_band_eV": 1.13, "below_conduction_band_eV": 0.76}]}, "structure": {"cell": {"a": 3.929, "c": 5.559}, "sites": [["Ga", "2g", 0, 0.5, 0.2585], ["As", "1a", 0, 0, 0], ["P", "1c", 0.5, 0.5, 0.5]], "relaxed_in": "r²SCAN", "starting_structure": "an ordered model of a disordered alloy, made by putting other elements into a structure from the Materials Project or the Crystallography Open Database and relaxing it with the learned potential PET-OMat"}, "ground_state": {"method": "r²SCAN", "program": "our DFT code", "energy_above_hull_meV_per_atom": 8, "magnetic_order": "none"}, "notes_on_the_results": {"notes": ["VASP then ran HSE06 on four of the defect's structures and on the perfect cell, with the atoms held. Those are the states that were stable in r²SCAN or might become so, and the hybrid hasn't tested any other charge. The valence-band top is the perfect cell's highest level, moved by r²SCAN's step from its k-point to the true top, and the gap of 1.9 eV is HSE06's by our DFT code.", "As the Fermi level rises through the gap, the defect's charge goes from +1 to −1. (+1/−1) lies 1.13 eV above the valence-band top and 0.76 eV below the conduction-band bottom. It takes more than one electron at once (negative U), and there the charge 0 lies 0.41 eV higher.", "Counting from the valence-band top, the study from r²SCAN's energies, in the same gap, has (+1/−1) at 1.04 eV.", "At a charge of +1, it has 1 P at 1.39 Å. At a charge of −1, it has 1 Ga at 1.74 Å.", "Another form of this crystal is 4 meV per atom lower, so this one may be unstable to a distortion that this supercell can't hold."]}, "run_times": {"this_property": ["Our DFT code, r²SCAN single point (4 atoms, 96 k-points): 5 s on 4 vCPUs (AMD EPYC).", "Our DFT code, HSE06 single point with band energies (4 atoms, 108 k-points, bands at 1 k-point): 13 s on 16 vCPUs (AMD EPYC).", "Our DFT code, r²SCAN single point with band energies (4 atoms, 216 k-points, bands at 4 k-points): 7 s on 4 vCPUs (AMD EPYC).", "Our DFT code, r²SCAN DFPT Γ-point phonons, permittivity and Born charges with their ground state (4 atoms, 245 k-points, 1,183-point k-mesh for the density and further k-points of its own for the field's response): 41 s on 4 vCPUs (AMD EPYC).", "pydefect, finite-size charge corrections, 18 runs: 2 to 3 s each on 4 vCPUs (AMD EPYC), summing to 39 s.", "Its runs, timed or not, include those on the perfect crystal, and the semilocal search for the defect's structures."]}}